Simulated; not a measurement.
{"formula": "GaAs", "space_group": "F-43m", "property": "a dopant's or impurity's charge states, levels and formation energy", "of": {"defect": "Ti on Ga's site"}, "series": ["Guests on Ga's site in GaAs (F-43m)", "Ti on Ga's site in different crystals"], "results": {"r²SCAN": {"method": {"name": "r²SCAN supercell at one k-point, searched from several starting structures in PBEsol, corrected for its size, and set against HSE06's band edges, with the energies of the states that are stable or nearly so from a larger supercell of 128 atoms at four k-points", "program": "VASP 6.6.1 for the supercells and the alignment of the band edges, and our DFT code for the host's permittivities, gap in HSE06 and competing phases, with our own scripts for the search, the relaxations and the size correction", "known_error": "As it's run here, against 45 measured levels of 3d metals on a site (19 in Si or Ge), this method was 0.21 eV off on average, or 17% of the gap (101% at worst), and mostly too high, where guessing mid-gap is 24% off. Any that it didn't find in the gap (8) count as at its edge. That missed our pass mark, since it often mistook the change from one guest to another. As it's run here, 30 levels of 3d metals were 0.19 eV from measured ones on average, or 22% of their mean depth, and mostly too high. Any that it didn't find in the gap (1) count as at its edge. The tests of the method as it's run here weren't blind: the calculation, and our rules for which values count, were refined after results on those cases had been seen, though nothing was fitted to them. With earlier builds and no larger supercell, a blind test passed our mark on 28 levels of Ti to Cu, nearly all in tetrahedral semiconductors, whose depths were 0.18 eV from measured ones on average (21% of the mean depth), though both in gaps of over 3.5 eV were 0.8 eV too high. Formation energies were checked only for 8 interstitial 3d metals in Si, and were 0.43 eV (16%) from measured ones on average, and mostly too low.", "formation_energies": "They are VASP's, all lowered by 0.05 eV, which is our DFT code's difference from it on single points at a charge of 0, each with its own elements. That is because VASP's PAW files here are lighter."}, "values": {"host_band_gap_in_HSE06_eV": 1.36, "stable_charges": [1, 0, -1], "transition_levels": [{"charges": "+1/0", "above_valence_band_eV": 0.56, "below_conduction_band_eV": 0.8}, {"charges": "0/-1", "above_valence_band_eV": 1.18, "below_conduction_band_eV": 0.17}], "formation_energy_with_fermi_level_at_valence_band_top_eV": {"+1": 1.16, "0": 1.72, "-1": 2.9}, "formation_energy_with_fermi_level_in_mid_gap_eV": 1.72, "growth_for_these_energies": {"favours_the_defect": "most", "chemical_potentials_from_elements_at_0_K_eV": {"Ti": -2.13, "Ga": -0.9}, "in_equilibrium_with": ["solid TiAs from the Materials Project"]}, "unpaired_electrons": {"+1": 0, "0": 1, "-1": 2}, "capture_of_a_carrier": {"check_of_the_relaxation_energy": {"method": "r²SCAN in VASP, on its own structures, corrected for each cell's size", "in_the_first_supercell_at_one_k_point_eV": 0.12, "in_128_atoms_with_four_k_points_eV": 0.11}, "charge_before": 1, "captures": "electron", "zero_phonon_line_eV": 0.8, "relaxation_energy_eV": 0.12, "mean_phonon_energy_meV": 27, "huang_rhys_factor": 4.4, "classical_barrier_to_nonradiative_capture_eV": 0.98, "emission_peak_if_radiative_eV": 0.68, "emission_width_at_300_K_eV": 0.19}}, "bader_charges": {"method": "Bader's partition of r²SCAN's density in our DFT code, on VASP's structures and spins, in units of e. They are usually much smaller than formal charges.", "by_the_cell's_charge": {"+1": {"guest": 1.55, "atom_that_it_replaces": 0.77, "nearest_neighbours": [{"element": "As", "count": 4, "mean_charge": -0.92, "in_the_perfect_crystal": -0.77}]}, "0": {"guest": 1.45, "atom_that_it_replaces": 0.77, "nearest_neighbours": [{"element": "As", "count": 4, "mean_charge": -0.95, "in_the_perfect_crystal": -0.77}]}, "−1": {"guest": 1.28, "atom_that_it_replaces": 0.77, "nearest_neighbours": [{"element": "As", "count": 4, "mean_charge": -0.96, "in_the_perfect_crystal": -0.77}]}}}, "second_code": {"method": "Our DFT code repeated the stable states in r²SCAN as single points on VASP's structures and spins, with its own PAW files and its own energies of the elements. It then searched each for a lower electronic state, with the spin free and the atoms held. The structures, the band edges, any change in a larger supercell and any hydrogen-like estimate are taken from the first calculation, so those aren't checked.", "levels_above_valence_band": {"(+1/0)": {"VASP_eV": 0.56, "dft_eV": 0.53, "difference_as_percent_of_the_gap": -2.3}, "(0/−1)": {"VASP_eV": 1.18, "dft_eV": 1.19, "difference_as_percent_of_the_gap": 0.3}}, "formation_energy_from_the_elements_in_mid_gap": {"VASP_eV": 0.53, "dft_eV": 0.49, "difference_as_percent": -8.6}, "search_by_charge": {"+1": "It found no state more than 0.05 eV lower.", "0": "It found no state more than 0.05 eV lower.", "−1": "It found no state more than 0.05 eV lower."}}, "g0w0": {"method": "Our DFT code ran G₀W₀ from r²SCAN, without spin–orbit coupling, on the host's own cell, with a k-mesh of 4×4×4, and on the defect's closed shells, with the supercell's 54 sites and one k-point. A closed shell's quasiparticle gives the level with the atoms held, and our own code corrects that for the cell's size, taking its charge as a point. VASP's energy of the relaxation that follows is added where an electron leaves, and subtracted where one arrives. A level that takes several electrons at once is the mean of its steps. These levels weren't converged in the cell's size or checked against measurements, and a d or f level can depend strongly on the functional from which G₀W₀ starts.", "host's_gap_eV": 1.41, "levels": {"(+1/0)": {"r²SCAN's_level_as_percent_of_HSE06's_gap": 41, "G₀W₀'s_level_above_its_valence_band_eV": 0.73, "as_percent_of_its_gap": 52, "steps": [{"from_charge": 1, "to_charge": 0, "G₀W₀'s_level_with_the_atoms_held_eV": 0.87, "r²SCAN's_relaxation_energy_eV": 0.12, "change_in_a_larger_supercell_eV": -0.02}]}}}}, "HSE06": {"method": {"name": "HSE06 supercell at one k-point, with the atoms relaxed from where r²SCAN left them after a search in PBEsol, and corrected for its size, with r²SCAN's changes of energy in a larger supercell of 128 atoms at four k-points", "program": "Our DFT code, after the semilocal runs in VASP 6.6.1, with our own scripts for the search, the relaxations and the size correction", "known_error": "As it's run here, against 45 measured levels of 3d metals on a site (19 in Si or Ge), this method was 0.18 eV off on average, or 16% of the gap (101% at worst), where guessing mid-gap is 24% off. Any that it didn't find in the gap (7) count as at its edge. That missed our pass mark, since it often mistook the change from one guest to another. As it's run here, 30 levels of 3d metals were 0.18 eV from measured ones on average, or 21% of their mean depth. Any that it didn't find in the gap (5) count as at its edge. The tests of the method as it's run here weren't blind: the calculation, and our rules for which values count, were refined after results on those cases had been seen, though nothing was fitted to them."}, "values": {"host_band_gap_eV": 1.36, "stable_charges": [1, 0, -1], "transition_levels": [{"charges": "+1/0", "above_valence_band_eV": 0.27, "below_conduction_band_eV": 1.09}, {"charges": "0/-1", "above_valence_band_eV": 1.2, "below_conduction_band_eV": 0.15}], "capture_of_a_carrier": {"check_of_the_relaxation_energy": {"method": "r²SCAN in VASP, on its own structures, corrected for each cell's size", "in_the_first_supercell_at_one_k_point_eV": 0.12, "in_128_atoms_with_four_k_points_eV": 0.11}, "charge_before": 1, "captures": "electron", "zero_phonon_line_eV": 1.09, "relaxation_energy_eV": 0.13, "mean_phonon_energy_meV": 28, "huang_rhys_factor": 4.7, "classical_barrier_to_nonradiative_capture_eV": 1.69, "emission_peak_if_radiative_eV": 0.95, "emission_width_at_300_K_eV": 0.21}}}, "DD-RSH-CAM": {"method": {"name": "DD-RSH-CAM supercell at one k-point, with the atoms relaxed from where r²SCAN left them after a search in PBEsol, and corrected for its size, with r²SCAN's changes of energy in a larger supercell of 128 atoms at four k-points", "program": "Our DFT code, after the semilocal runs in VASP 6.6.1, with our own scripts for the search, the relaxations and the size correction", "known_error": "As it's run here, against 42 measured levels of 3d metals on a site (19 in Si or Ge), this method was 0.23 eV off on average, or 19% of the gap (89% at worst), where guessing mid-gap is 24% off. Any that it didn't find in the gap (7) count as at its edge. That missed our pass mark, since it often mistook the change from one guest to another. It gave no value for 3 more. As it's run here, 27 levels of 3d metals were 0.44 eV from measured ones on average, or 51% of their mean depth. We count that as a miss. Any that it didn't find in the gap (7) count as at its edge. It gave no value for 3 more, which may be the harder ones. The tests of the method as it's run here weren't blind: the calculation, and our rules for which values count, were refined after results on those cases had been seen, though nothing was fitted to them."}, "values": {"host_band_gap_eV": 1.57, "stable_charges": [1, 0, -1], "transition_levels": [{"charges": "+1/0", "above_valence_band_eV": 0.15, "below_conduction_band_eV": 1.42}, {"charges": "0/-1", "above_valence_band_eV": 1.19, "below_conduction_band_eV": 0.38}]}}}, "formation_energy_from_the_elements_in_mid_gap": {"about": "The guest comes from its element at 0 K, and any atom that it replaces returns to its own, so no compound limits their chemical potentials. The Fermi level is in the middle of HSE06's gap, and each method has its own lowest charge there. The elements have r²SCAN's structures and magnetic orders in each method, but for weak moments and moves worth under 0.05 eV, and any change that r²SCAN found in a larger supercell is added in each. Unless it's noted otherwise, the r²SCAN and rev-vdW-DF2 values are VASP's, shifted by our DFT code's difference from it on single points in r²SCAN. The HSE06 value comes from the same code and supercells as its levels, with no dispersion forces. The rev-vdW-DF2 value comes from single points in VASP on r²SCAN's structures and spins, at each charge within 0.5 eV of the lowest in r²SCAN. HSE06's and rev-vdW-DF2's formation energies haven't been checked against measurements. The charge in mid-gap is 0 in r²SCAN, 0 in HSE06, +1 in rev-vdW-DF2. HSE06's value rests on elemental Ti, and a hybrid is poorly suited to a metal with partly filled d bands.", "r²SCAN": {"program": "VASP, shifted towards our DFT code", "charge": 0, "energy_eV": 0.49}, "HSE06": {"program": "our DFT code", "charge": 0, "energy_eV": 0.35, "by_charge_with_fermi_level_at_valence_band_top_eV": {"+1": 0.08, "0": 0.35, "−1": 1.55}}, "rev-vdW-DF2": {"program": "VASP, shifted towards our DFT code", "charge": 1, "energy_eV": 0.72}, "agreement": {"on_the_sign": "they agree", "spread_eV": 0.37, "spread_as_percent_of_the_mean_size": 71}}, "explaining_quantities": {"about": "These are for the first supercell, and the charges that came out stable, except those whose energy is only an estimate. Each functional relaxes from the last one's structure, and stops once it's predicted to gain under 8 meV more (16 in r²SCAN, after its first step), so distances may be a few hundredths of an Å off its own minimum, or still the last one's. One k-point can split bonds that should be equal, by as much as 6% for a soft centre in a narrow gap, and so a splitting of that size doesn't show a real distortion. A guest's move off its site may be false too. Orbitals are Kohn–Sham ones at the supercell's one k-point, which misses the band edges, and count from that functional's own valence-band top with no correction for the cell's charge, so they aren't transition levels. The nearest atoms needn't all be bonded.", "host_band_edges_on_r²SCAN's_structure_with_the_mean_potentials_aligned": {"r²SCAN": {"valence_band_top_eV": 0.0, "conduction_band_bottom_eV": 0.93}, "HSE06": {"valence_band_top_eV": -0.17, "conduction_band_bottom_eV": 1.19}}, "host_static_permittivity_in_r²SCAN_principal_values": [13.6, 13.6, 13.6], "r²SCAN": {"moments_and_shares": "within VASP's atomic spheres", "nearest_atoms_of_the_replaced_atom_Å": {"As": [2.45, 2.45, 2.45, 2.45]}, "by_charge": {"+1": {"nearest_atoms_Å": {"As": [2.48, 2.49, 2.49, 2.49]}, "guest_off_its_site_Å": 0.1, "largest_move_of_a_host_atom_Å": 0.08, "the_cell's_moment_μB": 0, "highest_filled_orbital": {"eV": -0.26, "percent_on_the_guest": 6}, "lowest_empty_orbital": {"eV": 0.71, "percent_on_the_guest": 81}}, "0": {"nearest_atoms_Å": {"As": [2.5, 2.5, 2.52, 2.52]}, "guest_off_its_site_Å": 0.1, "largest_move_of_a_host_atom_Å": 0.1, "the_cell's_moment_μB": 1, "moment_on_the_guest_μB": 0.87, "highest_filled_orbital": {"eV": 0.46, "percent_on_the_guest": 82}, "lowest_empty_orbital": {"eV": 0.95, "percent_on_the_guest": 81}}, "-1": {"nearest_atoms_Å": {"As": [2.5, 2.5, 2.52, 2.53]}, "guest_off_its_site_Å": 0.03, "largest_move_of_a_host_atom_Å": 0.07, "the_cell's_moment_μB": 2, "moment_on_the_guest_μB": 1.41, "highest_filled_orbital": {"eV": 1.02, "percent_on_the_guest": 80}, "lowest_empty_orbital": {"eV": 1.82, "percent_on_the_guest": 17}}}}, "HSE06": {"moments_and_shares": "Hirshfeld's and Voronoi's, in our DFT code", "nearest_atoms_of_the_replaced_atom_Å": {"As": [2.45, 2.45, 2.45, 2.45]}, "by_charge": {"+1": {"nearest_atoms_Å": {"As": [2.46, 2.47, 2.47, 2.47]}, "guest_off_its_site_Å": 0.11, "largest_move_of_a_host_atom_Å": 0.07, "the_cell's_moment_μB": 0, "highest_filled_orbital": {"eV": -0.34, "percent_on_the_guest": 3}, "lowest_empty_orbital": {"eV": 1.29, "percent_on_the_guest": 64}}, "0": {"nearest_atoms_Å": {"As": [2.5, 2.51, 2.52, 2.53]}, "guest_off_its_site_Å": 0.1, "largest_move_of_a_host_atom_Å": 0.11, "the_cell's_moment_μB": 1, "moment_on_the_guest_μB": 0.93, "highest_filled_orbital": {"eV": -0.27, "percent_on_the_guest": 3}, "lowest_empty_orbital": {"eV": 1.71, "percent_on_the_guest": 60}}, "-1": {"nearest_atoms_Å": {"As": [2.5, 2.5, 2.52, 2.53]}, "guest_off_its_site_Å": 0.03, "largest_move_of_a_host_atom_Å": 0.07, "the_cell's_moment_μB": 2, "moment_on_the_guest_μB": 1.57, "highest_filled_orbital": {"eV": 0.58, "percent_on_the_guest": 69}, "lowest_empty_orbital": {"eV": 2.29, "percent_on_the_guest": 8}}}}, "DD-RSH-CAM": {"moments_and_shares": "Hirshfeld's and Voronoi's, in our DFT code", "nearest_atoms_of_the_replaced_atom_Å": {"As": [2.45, 2.45, 2.45, 2.45]}, "by_charge": {"+1": {"nearest_atoms_Å": {"As": [2.45, 2.45, 2.45, 2.46]}, "guest_off_its_site_Å": 0.11, "largest_move_of_a_host_atom_Å": 0.08, "the_cell's_moment_μB": 0, "highest_filled_orbital": {"eV": -0.32, "percent_on_the_guest": 3}, "lowest_empty_orbital": {"eV": 1.47, "percent_on_the_guest": 58}}, "0": {"nearest_atoms_Å": {"As": [2.5, 2.51, 2.52, 2.53]}, "guest_off_its_site_Å": 0.11, "largest_move_of_a_host_atom_Å": 0.12, "the_cell's_moment_μB": 1, "moment_on_the_guest_μB": 0.95, "highest_filled_orbital": {"eV": -0.24, "percent_on_the_guest": 3}, "lowest_empty_orbital": {"eV": 1.87, "percent_on_the_guest": 55}}, "-1": {"nearest_atoms_Å": {"As": [2.51, 2.51, 2.53, 2.53]}, "guest_off_its_site_Å": 0.04, "largest_move_of_a_host_atom_Å": 0.08, "the_cell's_moment_μB": 2, "moment_on_the_guest_μB": 1.63, "highest_filled_orbital": {"eV": 0.26, "percent_on_the_guest": 69}, "lowest_empty_orbital": {"eV": 2.39, "percent_on_the_guest": 6}}}}}, "structure": {"host": {"relaxed_in": "r²SCAN", "relaxed_by": "our DFT code", "cell": {"a": 5.668}, "sites": [["Ga", "4a", 0, 0, 0], ["As", "4c", 0.25, 0.25, 0.25]], "starting_structure": "a measured one from the Crystallography Open Database"}, "defect_in_r²SCAN": {"supercell_vectors_Å": [[-8.502, 0.0, 8.502], [0.0, 8.502, 8.502], [-8.502, 8.502, 0.0]], "the_16_nearest_atoms_from_the_guest_by_charge_Å": {"+1": [["As", -1.49, -1.36, 1.45], ["As", 1.39, 1.53, 1.38], ["As", 1.46, -1.36, -1.48], ["As", -1.4, 1.51, -1.4], ["Ga", 0.0, -2.77, 2.86], ["Ga", 2.86, -2.77, 0.01], ["Ga", -0.03, -2.77, -2.88], ["Ga", -2.88, -2.77, -0.04], ["Ga", 2.84, 0.09, 2.83], ["Ga", -2.86, 0.09, -2.86], ["Ga", -2.87, 0.13, 2.85], ["Ga", 2.85, 0.13, -2.88], ["Ga", -0.04, 2.95, 2.83], ["Ga", 2.84, 2.95, -0.05], ["Ga", 0.01, 2.94, -2.85], ["Ga", -2.86, 2.94, 0.02]], "0": [["As", 1.47, -1.37, -1.49], ["As", -1.49, -1.37, 1.46], ["As", 1.43, 1.52, 1.42], ["As", -1.44, 1.5, -1.43], ["Ga", -0.01, -2.75, 2.85], ["Ga", 2.85, -2.76, -0.01], ["Ga", -0.02, -2.75, -2.87], ["Ga", -2.87, -2.76, -0.02], ["Ga", 2.84, 0.11, 2.84], ["Ga", -2.87, 0.1, 2.84], ["Ga", -2.86, 0.11, -2.85], ["Ga", 2.85, 0.1, -2.87], ["Ga", -0.01, 2.93, 2.82], ["Ga", 2.82, 2.93, -0.02], ["Ga", -2.84, 2.93, 0.0], ["Ga", -0.01, 2.93, -2.84]], "-1": [["As", 1.45, -1.43, -1.45], ["As", -1.46, -1.43, 1.45], ["As", 1.44, 1.5, 1.44], ["As", -1.44, 1.49, -1.44], ["Ga", -0.02, -2.81, 2.83], ["Ga", 2.83, -2.81, -0.02], ["Ga", 0.01, -2.81, -2.84], ["Ga", -2.84, -2.81, 0.01], ["Ga", 2.83, 0.07, 2.83], ["Ga", -2.84, 0.01, 2.83], ["Ga", 2.83, 0.01, -2.84], ["Ga", -2.84, 0.07, -2.84], ["Ga", 2.83, 2.88, 0.01], ["Ga", 0.02, 2.88, 2.83], ["Ga", -2.84, 2.88, -0.02], ["Ga", -0.02, 2.88, -2.84]]}}}, "notes": {"on all the methods": ["Charges from +1 to −3 were calculated, in a supercell of 54 atoms whose images lie 12.0 Å apart. There, at one mean-value k-point, away from Γ, VASP relaxed 35 defect structures with PBEsol, and then, with r²SCAN, the best at each charge that the defect held. A relaxation stops, often at its first step in the second functional, once it is predicted to gain under 4 meV more in the first or 8 meV in the second (16 after its first step), and that gain is counted. One that runs out of steps may have up to 50 meV left. The size correction (after Kumagai and Oba) uses a static permittivity of 13.6. Of the structures in PBEsol, 12 began from random distortions, at charges of +1, 0 and −1. Where PBEsol left other forms near the best there, the lowest few were relaxed in r²SCAN too. Last, one in PBEsol began from the best structure of a nearby charge. That stage found no clearly lower state that is counted.", "Only the nearest neighbours are listed, so longer bonds may be left out.", "Every value leaves out spin–orbit coupling, which in r²SCAN narrows the host's gap by 0.11 eV (11%).", "The host was relaxed with its symmetry kept. On a coarser k-mesh that both codes took, VASP's gap with the supercell's PAW files differs from our DFT code's in HSE06 by −0.016 eV (−1.2%), and in DD-RSH-CAM by −0.075 eV (−4.7%). The conduction-band bottom is set by our DFT code's gap, so depths below it from VASP's cells would change by as much against VASP's own.", "DD-RSH-CAM's share of exact exchange comes from the electronic permittivity in r²SCAN, and wasn't made self-consistent. Fitted to the screening in the random-phase approximation on r²SCAN's bands, its inverse range is 1.20 Å⁻¹.", "The search can still miss a lower structure. In 91 settled defects of a random sample, twelve further random starting structures at each charge that they held lowered the least energy at some Fermi level by over 0.1 eV in 11, in r²SCAN's first supercell. The median of those falls was 0.4 eV (17% of the gap), and the largest 1.9 eV. Counting unstable charges too, 27 of 424 states fell by over 0.1 eV. This record's values include no such further random structures.", "To scale any error here, 0.1 eV is 7.4% of this crystal's gap in HSE06. The tests and other runs of ours that the methods' notes cite mostly used earlier builds of the programs."], "on r²SCAN": ["Aligned by the mean electrostatic potential, HSE06's valence-band top lies 0.17 eV below r²SCAN's, and its conduction-band bottom 0.25 eV above r²SCAN's, whose gap is 0.93 eV with the supercell's settings. Unless it is said below, a deep level stays put while those edges move, so its depth changes by that edge's shift.", "With r²SCAN, VASP also relaxed the states that are stable or nearly so in a larger supercell, of 128 atoms whose images lie 16.0 Å apart, and corrected them likewise. That changed their energies by +0.03 eV at +1, +0.01 eV at 0, +0.06 eV at 0 with the electron trapped and −0.01 eV at −1. In that cell they and the perfect crystal were last relaxed with four k-points in place of one, which by itself changed their energies by up to 0.02 eV, except that a state with a trapped or a widely spread carrier kept one, and takes that change from a state without it. The results include those changes, while the structures and the relaxation that follows a capture are the first cell's. Any other charge takes the change of the nearest one that was repeated without a trapped carrier. Counting from the valence-band top, the first cell alone gave (+1/0) at 0.58 eV; (0/−1) at 1.20 eV.", "At a charge of +1, it has 4 As at 2.49 Å, where Ga had 4 As at 2.45 Å. At a charge of 0, with one unpaired electron and 85% of the atoms' spin on one Ti, it has 4 As at 2.51 Å, where Ga had 4 As at 2.45 Å. At a charge of −1, with two unpaired electrons and 84% of the atoms' spin on one Ti, it has 4 As at 2.50 to 2.53 Å, where Ga had 4 As at 2.45 Å.", "At a charge of +1 the defect can capture an electron from the conduction-band bottom, which frees 0.80 eV. The atoms then move, by 1.1 amu^½ Å in mass-weighted distance, and give 0.12 eV to phonons, so the emission peaks at 0.68 eV. Of that relaxation, 0.02 eV is the correction for the cell's size, mostly for the ions' polarisation beyond it. The motion and its forces are only those within the cell. By the forces that set off that motion, the phonons' mean energy is 27 meV, and so the Huang–Rhys factor is 4.4. That makes the band 0.13 eV wide at half its height in the cold, and 0.19 eV at 300 K. The two states' parabolas cross 0.98 eV up, which is the classical barrier to capture without light. Any error in HSE06's gap passes into these energies. Stiff modes rule the phonons' mean energy, so the Huang–Rhys factor is a lower bound. This isn't the light of a transition within Ti's own d or f shells, which wasn't calculated. In our tests of an earlier version of this method in GaN, emission peaks were 0.15 to 0.9 eV too low, or 4 to 26% of its gap.", "Where Ti has a partly filled d or f shell, its levels are less sure, since r²SCAN misplaces such a shell.", "With the Fermi level at the valence-band top, the formation energy is 5.36 eV at a charge of −2 and 7.43 eV at −3. By these runs those charges are never stable, and in a larger cell the defect may not keep them.", "The level (0/−1) lies inside r²SCAN's own conduction band, and would leave the gap if it moved with that edge to HSE06's.", "The chemical potentials rest on energies at 0 K in r²SCAN, by our DFT code, of the elements, the host and any competing phases, each relaxed within its symmetry and searched for lower magnetic states in small cells. Those phases were picked from lists of known and predicted crystals by earlier calculations and learned potentials' estimates, so one may have been missed. Unmeasured cells that seem to be only the host with a little of the guest weren't counted.", "The formation energy depends only on the difference between the two chemical potentials, and other pairs may give the same."], "on HSE06": ["Our DFT code then relaxed the perfect cell and six of the defect's structures in HSE06, on the same lattice. The perfect cell's atoms hardly moved. The valence-band top is the perfect cell's highest level, moved by HSE06's step from its k-point to the true top, and the gap of 1.4 eV is HSE06's by our DFT code.", "At each structure's end our DFT code searched for a lower electronic state, with the net spin free. The atoms were held in that search, so it can miss a state that is lower only once they have moved. For the states that count it found none more than 0.03 eV lower.", "With r²SCAN, VASP also relaxed the states that are stable or nearly so in a larger supercell, of 128 atoms whose images lie 16.0 Å apart, and corrected them likewise. That changed their energies by +0.03 eV at +1, +0.01 eV at 0 and −0.01 eV at −1. In that cell they and the perfect crystal were last relaxed with four k-points in place of one, which by itself changed their energies by up to 0.02 eV, except that a state with a trapped or a widely spread carrier kept one, and takes that change from a state without it. HSE06 wasn't run in that cell, and its energies at those charges are given the same changes. Any other charge takes the change of the nearest one that was repeated without a trapped carrier. Where its own electron is spread and not trapped, that state takes the change of the one without it.", "As the Fermi level rises through the gap, the defect's charge goes from +1 to 0, then −1. (+1/0) lies 0.27 eV above the valence-band top and 1.09 eV below the conduction-band bottom. (0/−1) lies 1.20 eV above the valence-band top and 0.15 eV below the conduction-band bottom.", "Counting from the valence-band top, the study from r²SCAN's energies, in the same gap, has (+1/0) at 0.56 eV; (0/−1) at 1.18 eV.", "At a charge of +1, it has 4 As at 2.47 Å, where Ga had 4 As at 2.45 Å. At a charge of 0, with one unpaired electron and 90% of the atoms' spin on one Ti, it has 4 As at 2.52 Å, where Ga had 4 As at 2.45 Å. At a charge of −1, with two unpaired electrons and 79% of the atoms' spin on one Ti, it has 4 As at 2.50 to 2.53 Å, where Ga had 4 As at 2.45 Å.", "The defect's own relaxation in HSE06 gained 0.01 eV at +1, 0.01 eV at 0, 0.00 eV at −1, 0.01 eV at −2 and 0.01 eV at −3.", "At a charge of +1 the defect can capture an electron from the conduction-band bottom, which frees 1.09 eV. The atoms then move, by 1.3 amu^½ Å in mass-weighted distance, and give 0.13 eV to phonons, so the emission peaks at 0.95 eV. Of that relaxation, 0.02 eV is the correction for the cell's size, mostly for the ions' polarisation beyond it. The motion and its forces are only those within the cell. By the forces that set off that motion, the phonons' mean energy is 28 meV, and so the Huang–Rhys factor is 4.7. That makes the band 0.15 eV wide at half its height in the cold, and 0.21 eV at 300 K. The two states' parabolas cross 1.7 eV up, which is the classical barrier to capture without light. Any error in HSE06's gap passes into these energies. Stiff modes rule the phonons' mean energy, so the Huang–Rhys factor is a lower bound. This isn't the light of a transition within Ti's own d or f shells, which wasn't calculated. This hybrid's light, as it's calculated here, wasn't checked against measurement.", "Where Ti has a partly filled d or f shell, its levels are less sure, since its starting structures and spins come from semilocal functionals, and a hybrid too can misplace such a shell."], "on DD-RSH-CAM": ["Our DFT code then relaxed the perfect cell and six of the defect's structures in DD-RSH-CAM, on the same lattice. The perfect cell's atoms hardly moved. The valence-band top is the perfect cell's highest level, moved by DD-RSH-CAM's step from its k-point to the true top, and the gap of 1.6 eV is DD-RSH-CAM's by our DFT code. DD-RSH-CAM's share of exact exchange falls from 100% at short range to 9% at long range, which is the inverse of the crystal's electronic permittivity, and is half way between at 0.4 Å.", "At each structure's end our DFT code searched for a lower electronic state, with the net spin free. The atoms were held in that search, so it can miss a state that is lower only once they have moved. For the states that count it found none more than 0.03 eV lower.", "With r²SCAN, VASP also relaxed the states that are stable or nearly so in a larger supercell, of 128 atoms whose images lie 16.0 Å apart, and corrected them likewise. That changed their energies by +0.03 eV at +1, +0.01 eV at 0 and −0.01 eV at −1. In that cell they and the perfect crystal were last relaxed with four k-points in place of one, which by itself changed their energies by up to 0.02 eV, except that a state with a trapped or a widely spread carrier kept one, and takes that change from a state without it. DD-RSH-CAM wasn't run in that cell, and its energies at those charges are given the same changes. Any other charge takes the change of the nearest one that was repeated without a trapped carrier. Where its own electron is spread and not trapped, that state takes the change of the one without it.", "Counting from the valence-band top, the study from r²SCAN's energies, in HSE06's gap of 1.4 eV, has (+1/0) at 0.56 eV; (0/−1) at 1.18 eV. That puts (+1/0) 0.80 eV and (0/−1) 0.17 eV below HSE06's conduction-band bottom.", "At a charge of +1, it has 4 As at 2.45 Å, where Ga had 4 As at 2.45 Å. At a charge of 0, with one unpaired electron and 92% of the atoms' spin on one Ti, it has 4 As at 2.50 to 2.53 Å, where Ga had 4 As at 2.45 Å. At a charge of −1, with two unpaired electrons and 81% of the atoms' spin on one Ti, it has 4 As at 2.52 Å, where Ga had 4 As at 2.45 Å.", "The defect's own relaxation in DD-RSH-CAM gained 0.01 eV at +1, 0.01 eV at 0, 0.01 eV at −1, 0.03 eV at −2 and 0.03 eV at −3.", "Of that relaxation, 0.03 eV is the correction for the cell's size, mostly for the ions' polarisation beyond it. The motion and its forces are only those within the cell. By the forces that set off that motion, the phonons' mean energy is 27 meV, and so the Huang–Rhys factor is 4.4. That makes the band 0.13 eV wide at half its height in the cold, and 0.19 eV at 300 K. The two states' parabolas cross 2.4 eV up, which is the classical barrier to capture without light. Any error in DD-RSH-CAM's gap passes into these energies. Stiff modes rule the phonons' mean energy, so the Huang–Rhys factor is a lower bound. This isn't the light of a transition within Ti's own d or f shells, which wasn't calculated. This hybrid's light, as it's calculated here, wasn't checked against measurement.", "Where Ti has a partly filled d or f shell, its levels are less sure, since its starting structures and spins come from semilocal functionals, and a hybrid too can misplace such a shell."]}, "run_times": ["HSE06 single point, with a search for lower states, in our DFT code (54 atoms): 16 s on one H100.", "HSE06 relaxation, with a search for lower states, in our DFT code (54 atoms): 10 s on one H100.", "HSE06 band edges of the host in our DFT code (2 atoms): 6 s on 16 vCPUs (AMD EPYC).", "HSE06 relaxation, with a search for lower states, in our DFT code, 6 runs (54 atoms): 17 to 30 s each on one H200.", "DD-RSH-CAM single point, with a search for lower states, in our DFT code (54 atoms): 23 s on one H100.", "DD-RSH-CAM relaxation, with a search for lower states, in our DFT code, 2 runs (54 atoms): 14 to 47 s each on one H100.", "DD-RSH-CAM band edges of the host in our DFT code (2 atoms): 8 s on 16 vCPUs (AMD EPYC).", "DD-RSH-CAM relaxation, with a search for lower states, in our DFT code, 5 runs (54 atoms): 24 to 45 s each on one H200.", "HSE06 single point, with a search for lower states, in our DFT code (54 atoms): 24 s on one H200.", "DD-RSH-CAM single point, with a search for lower states, in our DFT code (54 atoms): 35 s on one H200.", "HSE06 single point of a reference in our DFT code, 2 runs (2 to 4 atoms): 21 to 31 s each on 8 vCPUs (AMD EPYC).", "r²SCAN single point, with a search for lower states, in our DFT code, 4 runs (54 atoms): 32 to 142 s each on 8 vCPUs (AMD EPYC, Intel Xeon).", "r²SCAN single point of a reference in our DFT code, 2 runs (2 to 4 atoms): 4 to 8 s each on 8 vCPUs (AMD EPYC).", "G₀W₀ of the host in our DFT code (2 atoms): 6 s on 16 vCPUs (AMD EPYC).", "G₀W₀ of a doped supercell in our DFT code (54 atoms): 48 s on 16 vCPUs (AMD EPYC)."]}